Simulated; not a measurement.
{"formula": "Ca2ZnO2Br2", "space_group": "I4/mmm", "property": "one free layer's structure and bands, and the energy to peel it off the crystal", "method": {"name": "r²SCAN+rVV10, with HSE06 for the gap that is marked so", "program": "dft", "known_error": "In our tests its exfoliation energies lay within the wide scatter of measurements for three crystals and 35% under the one measurement for a fourth, the gaps of 11 monolayers were on average a fifth narrower than tunnelling spectra give on a substrate (which itself narrows them), and the ionisation energies of three dichalcogenides were within 0.15 eV of the usual values on a substrate, so that with the narrow gaps their affinities came out 0.4 to 0.6 eV too large, while wide-gap BN's ionisation energy was 1.5 eV too small. Those tests were all without HSE06."}, "notes": ["The layer's values leave out spin–orbit coupling.", "The shortest contact between the crystal's layers is Br–Br.", "The layer was relaxed with about 14 Å of vacuum between its images, keeping its symmetry, and wasn't tested for distortions or unstable vibrations. Its cell is converged to about 0.3% by its stress, with any steps made between relaxations in fixed cells.", "The space group and the ground state are the bulk crystal's, as are the sizes of the errors in the later notes, though their warnings about the method hold for the layer too.", "The remaining notes are on the crystal's structure and ground state.", "The gap of an oxide of Zn, Cd, In or tetravalent Sn in r²SCAN+rVV10 is often half the real one."], "caution": "Some of these results are doubtful; see the notes after them.", "structure": {"free_layer": {"layer_group_in_its_standard_setting": "p4/mmm", "cell": {"a": 3.931, "b": 3.931, "gamma": 90.0}, "columns": ["element", "x", "y", "height_Å"], "atoms": [["Ca", 0.0, 0.0, -1.5], ["Ca", 0.0, 0.0, 1.5], ["Zn", 0.5, 0.5, 0.0], ["O", 0.0, 0.5, 0.0], ["O", 0.5, 0.0, 0.0], ["Br", 0.5, 0.5, -2.895], ["Br", 0.5, 0.5, 2.895]], "relaxed_in": "r²SCAN+rVV10"}, "bulk_crystal": {"cell": {"a": 3.948, "c": 16.514}, "sites": [["Ca", "4e", 0, 0, 0.409], ["Zn", "2a", 0, 0, 0], ["O", "4c", 0, 0.5, 0], ["Br", "4e", 0, 0, 0.173]], "relaxed_in": "r²SCAN+rVV10", "starting_structure": "a calculated one from the Alexandria database"}}, "values": {"exfoliation_energy_meV_per_Å2": 18.6, "exfoliation_energy_meV_per_atom": 42, "layer_band_gap_eV": 2.61, "layer_gap_is_direct": false, "layer_least_direct_gap_eV": 3.71, "layer_valence_top_at": "M", "layer_conduction_bottom_at": "Γ", "layer_band_gap_hse06_eV": 3.61, "layer_ionisation_energy_eV": 4.78, "layer_electron_affinity_eV": 2.17, "layer_magnetic_order": "none", "layer_thickness_between_outermost_nuclei_Å": 5.79, "layer_strain_when_freed_percent": -0.4, "layer_spacing_in_the_crystal_Å": 8.26, "shortest_contact_between_layers_Å": 3.78}, "ground_state": {"method": "r²SCAN+rVV10", "program": "dft", "energy_above_hull_meV_per_atom": 40, "magnetic_order": "none"}, "notes_on_the_results": {"notes": ["Where the edges lie is less sure than the gap, since other valleys may come close.", "In HSE06, by the DFT code, at the same positions and without spin–orbit coupling, the layer's gap is 3.61 eV, indirect by 1.30 eV. The crystal's gap in HSE06 is 3.43 eV."]}, "run_times": {"this_property": ["r²SCAN+rVV10 single point, 4 runs (7 atoms): from 6 s to 9 s (both of those: 144 k-points) on 4 vCPUs (Intel Xeon), summing to 27 s.", "r²SCAN+rVV10 relaxation in a fixed cell, 3 runs (7 atoms, 36 k-points, cell with vacuum): from 9 s (3 steps) to 14 s (5 steps) on 4 vCPUs (Intel Xeon), summing to 33 s.", "r²SCAN+rVV10 single point with band energies, 2 runs (7 atoms, 36 k-points, cell with vacuum): 9 s (bands at 7 k-points) and 13 s (bands at 40 k-points) on 4 vCPUs (Intel Xeon).", "HSE06 single point with band energies, 2 runs (7 atoms, bands at 1 k-point): 10 s (64 k-points) and 12 s (36 k-points) on 16 vCPUs (Intel Xeon).", "Together these used 11 vCPU-minutes."]}}